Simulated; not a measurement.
{"formula": "BeS", "space_group": "P-3m1", "property": "band gap under pressure", "method": {"name": "r²SCAN+rVV10, from cells of slightly less and more volume with the shape and atoms relaxed, at 0 K", "program": "dft", "known_error": "In our tests of r²SCAN on nine mostly stiff crystals without moments, the gap's dE/d ln V was on average 1.0 eV from the measured one and its dE/dP 7 meV per GPa, though a soft crystal's error per GPa can be many times that."}, "notes": ["Its molecules, chains or layers are only weakly bound to one another, so the modulus, and any slope per GPa, is rough.", "The remaining notes are on the crystal's structure and ground state.", "The gap in r²SCAN+rVV10 is typically 20 to 30% too narrow, by our tests."], "caution": "Some of these results are doubtful; see the notes after them.", "structure": {"cell": {"a": 3.466, "c": 6.074}, "sites": [["Be", "2d", "1/3", "2/3", 0.1332], ["S", "2d", "1/3", "2/3", 0.7707]], "relaxed_in": "r²SCAN+rVV10", "starting_structure": "a calculated one from the Alexandria database"}, "values": {"gap_slope_with_pressure_meV_per_GPa": -121, "gap_slope_with_log_volume_eV": 3.47, "least_direct_gap_slope_with_log_volume_eV": 0.96, "hydrostatic_bulk_modulus_GPa": 28.7}, "measured": ["Measured on BeS (F-43m): bulk modulus 105 GPa."], "ground_state": {"method": "r²SCAN+rVV10", "program": "dft", "energy_above_hull_meV_per_atom": 137, "band_gap_eV": 3.99, "magnetic_order": "none"}, "notes_on_the_results": {"notes": ["With 2% less and more volume (steps of 0.02 in ln V), and the shape and atoms relaxed, the pressure changes by +0.64 and −0.51 GPa, which is a bulk modulus of 28.7 GPa. Each 1% of volume changes a by 0.10% and c by 0.80%.", "The r²SCAN+rVV10 gap changes by −73 meV when squeezed and by +66 meV when stretched, so dE/d ln V is 3.47 eV and dE/dP is −120.9 meV per GPa.", "The least direct gap changes by −21 meV when squeezed and by +18 meV when stretched, so its dE/d ln V is 0.96 eV and its dE/dP is −33.6 meV per GPa.", "A slope of under 1 eV in the volume is within the method's error, so even its sign is unsure.", "The remaining notes are on the crystal's structure and ground state.", "The crystal's relaxation began in space group C2/m with 4 atoms in the primitive cell, and ended within 0.03 Å of the higher symmetry of space group P-3m1.", "The crystal lies 137 meV per atom above another structure of this formula, a measured one (COD 9008836) in space group F-43m."]}, "run_times": {"this_property": ["r²SCAN+rVV10 relaxation in a fixed cell, 7 runs (4 atoms, 576 k-points): from 6 s (1 step) to 8 s (4 steps) on 16 vCPUs (Intel Xeon), summing to 47 s.", "r²SCAN+rVV10 single point with band energies, 3 runs (4 atoms): from 7 s (160 k-points, bands at 126 k-points) to 8 s (128 k-points, bands at 121 k-points) on 4 vCPUs (Intel Xeon), summing to 22 s.", "Together these used 14 vCPU-minutes."]}}